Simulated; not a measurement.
{"formula": "Sr2(CN2)Cl2", "space_group": "C2/m", "property": "point defect", "of": {"defect": "Cl vacancy"}, "method": {"name": "HSE06 supercell at one k-point, with the atoms held where r²SCAN left them after a search in PBEsol, and corrected for its size", "program": "VASP 6.6.1, with our DFT code for the band gap and the permittivities, and pydefect 0.10.1 for the correction", "known_error": "Seven anion vacancies' levels were 0.5 eV from measured ones on average."}, "notes": ["Charges from +1 to −3 were calculated, in a supercell of 56 atoms whose images lie 11.2 Å apart. There, at one mean-value k-point, away from Γ, VASP relaxed 13 defect structures with PBEsol, and then, with r²SCAN, the best at each charge that the defect held. A relaxation stops, often at its first step in the second functional, once it is predicted to gain under 4 meV more in the first or 8 meV in the second, and that gain is counted. One that runs out of steps may have up to 50 meV left. The size correction (after Kumagai and Oba) uses a static permittivity of 6.3 to 7.9 by axis.", "The remaining notes are on the crystal's structure and ground state.", "The gap in r²SCAN is typically 20 to 30% too narrow, by our tests."], "caution": "Some of these results are doubtful; see the notes after them.", "structure": {"cell": {"a": 9.655, "b": 4.267, "c": 7.275, "beta": 97.98}, "sites": [["Sr", "4i", 0.3179, 0, 0.2284], ["C", "2a", 0, 0, 0], ["N", "4i", 0.1151, 0, 0.946], ["Cl", "4i", 0.37, 0, 0.6488]], "relaxed_in": "r²SCAN", "starting_structure": "a measured one from the Crystallography Open Database"}, "values": {"host_band_gap_eV": 5.46, "stable_charges": [1, 0, -1], "transition_levels": [{"charges": "+1/0", "above_valence_band_eV": 3.8, "below_conduction_band_eV": 1.66}, {"charges": "0/-1", "above_valence_band_eV": 4.77, "below_conduction_band_eV": 0.7}]}, "ground_state": {"method": "r²SCAN", "program": "our DFT code", "energy_above_hull_meV_per_atom": 0, "magnetic_order": "none"}, "notes_on_the_results": {"notes": ["VASP then ran HSE06 on five of the defect's structures and on the perfect cell, with the atoms held. Those are the states that were stable in r²SCAN or might become so, and the hybrid hasn't tested any other charge. The valence-band top is the perfect cell's highest level, moved by r²SCAN's step from its k-point to the true top, and the gap of 5.5 eV is HSE06's by our DFT code.", "As the Fermi level rises through the gap, the defect's charge goes from +1 to 0, then −1. (+1/0) lies 3.80 eV above the valence-band top and 1.66 eV below the conduction-band bottom. (0/−1) lies 4.77 eV above the valence-band top and 0.70 eV below the conduction-band bottom.", "Counting from the valence-band top, the study from r²SCAN's energies, in the same gap, has (+1/0) at 3.68 eV; (0/−1) at 4.79 eV.", "At a charge of +1, its 4 nearest Sr (at first 3.02 Å away) move about 0.2 Å outwards, its 2 nearest C (at first 3.43 Å away) move about 0.1 Å inwards, its 5 nearest N (at first 3.49 to 3.66 Å away) move about 0.05 Å inwards, and its 3 nearest Cl (at first 3.53 to 3.64 Å away) move about 0.25 Å inwards. At a charge of 0, with one unpaired electron and 59% of the atoms' spin on four Sr, its 4 nearest Sr (at first 3.02 Å away) move about 0.05 Å inwards, its 2 nearest C (at first 3.43 Å away) move by under 0.05 Å on average, its 5 nearest N (at first 3.49 to 3.66 Å away) move by under 0.05 Å on average, and its 3 nearest Cl (at first 3.53 to 3.64 Å away) move about 0.05 Å inwards. At a charge of −1, its 4 nearest Sr (at first 3.02 Å away) move about 0.15 Å inwards, its 2 nearest C (at first 3.43 Å away) move about 0.05 Å outwards, its 5 nearest N (at first 3.49 to 3.66 Å away) move about 0.05 Å outwards, and its 3 nearest Cl (at first 3.53 to 3.64 Å away) move about 0.1 Å outwards.", "In the study in r²SCAN, the last electron at a charge of −1 is bound hardly more deeply, if at all, than one that traps itself in the perfect crystal, which gains 0.72 eV with its self-interaction avoided. So it may belong or pass to the host, and that charge may not be stable. HSE06 often makes so wide a gap too narrow, by a few tenths of an eV or, in the widest, by over 2 eV, so levels may lie further from one edge or both than is given, and one just inside the true gap may be missed."]}, "run_times": {"this_property": ["Our DFT code, r²SCAN single point (7 atoms, 72 k-points): 5 s on 4 vCPUs (AMD EPYC).", "Our DFT code, HSE06 single point with band energies (7 atoms, 36 k-points, bands at 3 k-points): 30 s on 16 vCPUs (Intel Xeon).", "Our DFT code, r²SCAN single point with band energies (7 atoms, 162 k-points, bands at 4 k-points): 5 s on 4 vCPUs (AMD EPYC).", "Our DFT code, r²SCAN DFPT Γ-point phonons, permittivity and Born charges with their ground state (7 atoms, 72 k-points, further k-points of its own for the field's response): 8 s on 16 vCPUs (AMD EPYC).", "pydefect, finite-size charge corrections, 19 runs: 1 to 4 s each on 4 vCPUs (AMD EPYC), summing to 38 s.", "Its runs, timed or not, include those on the perfect crystal, and the semilocal search for the defect's structures."]}}